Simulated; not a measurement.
{"formula": "C32H16CuF12N8Sb2", "space_group": "P-1", "property": "magnetic ground state among collinear orders", "method": {"name": "r²SCAN+rVV10", "program": "dft", "known_error": "On metals with no moment on V to Ni or in an f shell in our tests, it told rightly whether a magnet has a net moment or is an antiferromagnet in 4 of 7, gave moments to 7 of 18 that have no magnetic order, and made weak magnets' moments several times too large. Its competing phases and elements may have used any of our builds. Put on one zero, their energies agreed within 0.13 meV per atom in nine of ten, but about one magnetic run in fifty ended in another state."}, "notes": ["The moments are spins alone, and a site's is that within a sphere whose radius is about 0.4 of its atom's shortest bond.", "A label such as N2 counts that element's sites, in the structure's order.", "The values with spin–orbit coupling rest on a further run, with no atom moved and the spins started along c. All the others leave it out.", "The polarisation is averaged over about 0.1 eV.", "Without a U, r²SCAN+rVV10 can turn an insulating salt or complex with moments into a metal.", "r²SCAN+rVV10 can give a metal moments that are too large, or that the real one lacks, and can choose the wrong order."], "caution": "Some of these results are doubtful; see the notes after them.", "structure": {"cell": {"a": 7.962, "b": 9.047, "c": 11.083, "alpha": 92.34, "beta": 100.97, "gamma": 96.33}, "sites": [["Cu", "1a", 0, 0, 0], ["Sb", "2i", 0.0072, 0.7197, 0.7011], ["C", "2i", 0.1268, 0.849, 0.2244], ["C", "2i", 0.1611, 0.2217, 0.8562], ["C", "2i", 0.2818, 0.8394, 0.3162], ["C", "2i", 0.3118, 0.7576, 0.419], ["C", "2i", 0.3258, 0.3061, 0.8511], ["C", "2i", 0.3345, 0.9978, 0.169], ["C", "2i", 0.3474, 0.1611, 0.0159], ["C", "2i", 0.3735, 0.4053, 0.7688], ["C", "2i", 0.3371, 0.5664, 0.1055], ["C", "2i", 0.4134, 0.9318, 0.2801], ["C", "2i", 0.3863, 0.1378, 0.5508], ["C", "2i", 0.3866, 0.6687, 0.0233], ["C", "2i", 0.4432, 0.2689, 0.9523], ["C", "2i", 0.4189, 0.0545, 0.6549], ["C", "2i", 0.482, 0.7714, 0.4857], ["C", "2i", 0.4541, 0.5308, 0.2073], ["N", "2i", 0.0228, 0.2265, 0.7704], ["N", "2i", 0.1638, 0.9431, 0.1371], ["N", "2i", 0.1779, 0.1405, 0.9585], ["N", "2i", 0.4223, 0.0957, 0.1125], ["H", "2i", 0.2096, 0.6854, 0.4463], ["H", "2i", 0.2047, 0.5147, 0.0907], ["H", "2i", 0.2818, 0.4325, 0.6899], ["H", "2i", 0.256, 0.1298, 0.4981], ["H", "2i", 0.2961, 0.6975, 0.9445], ["H", "2i", 0.3168, 0.9829, 0.6827], ["H", "2i", 0.4099, 0.4514, 0.2683], ["H", "2i", 0.5114, 0.7107, 0.5678], ["F", "2i", -0.0084, 0.4459, 0.2], ["F", "2i", 0.0124, 0.8941, 0.6122], ["F", "2i", 0.1038, 0.3986, 0.4417], ["F", "2i", 0.1124, 0.8419, 0.8464], ["F", "2i", 0.2123, 0.2468, 0.2666], ["F", "2i", 0.2282, 0.6903, 0.6726]], "relaxed_in": "r²SCAN+rVV10", "starting_structure": "a measured one from the Crystallography Open Database"}, "values": {"magnetic_order": "ferromagnetic", "kind_of_order_is_decided_in_this_method": false, "net_moment_μB_per_formula_unit": 0.89, "magnetisation_T": 0.013, "site_moments_μB": {"Cu": 0.61, "N2": 0.06, "N3": 0.06}, "spin_polarisation_at_fermi_level_percent": 34, "with_spin_orbit": {"sizes_of_spin_moments_μB": {"Cu": 0.6}, "net_spin_moment_μB_per_formula_unit": 0.86}, "without_it_on_the_same_k_points": {"sizes_of_spin_moments_μB": {"Cu": 0.61}, "net_spin_moment_μB_per_formula_unit": 0.86}, "list_of_orders": [{"order": "spins opposed in none of the Cu–Cu pairs at 7.96 Å, all at 9.05 Å and none at 11.08 Å", "energy_meV_per_magnetic_atom": 0.0}, {"order": "parallel spins", "energy_meV_per_magnetic_atom": 0}, {"order": "spins opposed in all of the Cu–Cu pairs at 7.96 Å, none at 9.05 Å and all at 11.08 Å", "energy_meV_per_magnetic_atom": 0.1}, {"order": "spins opposed in all of the Cu–Cu pairs at 7.96 Å, all at 9.05 Å and all at 11.08 Å", "energy_meV_per_magnetic_atom": 0.1}]}, "ground_state": {"method": "r²SCAN+rVV10", "program": "dft", "energy_above_hull_meV_per_atom": 233}, "notes_on_the_results": {"notes": ["By their coarse meshes of k-points, the list's energies can be several meV off.", "The crystal's relaxation moved far from the starting structure.", "Its cell's a ends 7% shorter than in the measured structure from which it began. The calculation leaves out thermal and zero-point expansion.", "The magnetic order is undecided, since the lowest states are too close to rank with confidence. One of them has opposed spins and no net moment, and the values are for another. The spins lie 8.0 Å or more apart and hardly couple, so they would be paramagnetic at all but the lowest temperatures.", "This is the lowest state found from 13 collinear starts. The list's distances and energies, per Cu, are from rougher runs with fewer k-points, on the structure relaxed from parallel spins. With the full k-points, and relaxed only where that promised a gain, the best other state lies within 0.1 meV per Cu of it. The list leaves out further states, from +0.1 up.", "The ground state's Fermi level lies less than 0.1 eV above a gap of about 0.7 eV, with 1 electron between them for every 71 atoms, and about 0.3 eV below a gap of about 1.1 eV, with 2 holes between them for every 71 atoms. It isn't a half-metal: the majority spin has a gap of 0.09 eV, but the bands that touch have opposite spins."]}}